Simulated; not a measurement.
{"formula": "Gd2Pd2O5", "space_group": "P4_2/m", "property": "band gap", "method": {"name": "HSE06, without phonons or spin–orbit coupling", "program": "dft", "known_error": "We have no test on such crystals, and in our tests on nine compounds of Pd, Pt or Ir without moments, none an oxide, fluoride or chloride, HSE06 missed the measured gap by 0.3 eV on average, either way."}, "notes": ["HSE06 with spin–orbit coupling isn't set up here for magnets.", "The remaining notes are on the crystal's structure and ground state.", "r²SCAN can choose the wrong magnetic order, or give one to a crystal that really has none."], "structure": {"cell": {"a": 6.472, "c": 5.507}, "sites": [["Gd", "4j", 0.1046, 0.2583, 0], ["Pd", "4j", 0.4043, 0.6997, 0], ["O", "2e", 0, 0, 0.25], ["O", "8k", 0.1919, 0.6029, 0.2417]], "relaxed_in": "r²SCAN", "starting_structure": "a guess, made by putting other elements into another crystal's structure, and relaxing or resizing it with learned potentials"}, "values": {"band_gap_eV": 2.95, "gap_type": "indirect", "valence_top_at": "X", "conduction_bottom_at": "Γ", "least_direct_gap_eV": 3.09, "least_direct_gap_at": "Γ", "band_gap_with_spin_orbit_eV": null}, "ground_state": {"method": "r²SCAN", "program": "dft", "energy_above_hull_meV_per_atom": 0, "band_gap_eV": 1.53, "magnetic_order": "antiferromagnetic"}, "run_times": {"this_property": ["HSE06 single point with band energies (18 atoms, 36 k-points, bands at 5 k-points, spin-polarised): 77 s on 16 vCPUs (Intel Xeon)."]}}